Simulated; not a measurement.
{"formula": "Nb4InB2P", "space_group": "P-6m2", "property": "relaxed structure and formation energy", "method": {"name": "r²SCAN", "program": "dft", "known_error": "On alloys and other crystals with few anions or none in our tests, it missed measured formation enthalpies by 0.05 eV per atom and volumes by 1.5% on average. Its competing phases and elements may have used any of our builds. Put on one zero, their energies agreed within 0.13 meV per atom in nine of ten, but about one magnetic run in fifty ended in another state."}, "notes": ["A learned potential took the relaxation's first steps, and DFT finished it. No distortion of lower symmetry was looked for, except any that an order of spins or orbitals brings, so the crystal may be unstable against one.", "The hull is built from a list of measured and predicted phases of these elements, in the same method. Most of those were relaxed by a learned potential and then loosely by DFT, which in a few left the potential's cell as it was.", "In our tests the cohesive energies of 22 transition metals missed by 0.4 eV per atom on average, and a compound carries its elements' errors in proportion.", "The states at the Fermi level are averaged over about 0.1 eV.", "A label such as Nb1 counts that element's sites, in the structure's order.", "Our list of phases has no other structure of this formula, so none was compared."], "structure": {"cell": {"a": 3.302, "c": 13.039}, "sites": [["Nb", "2g", 0, 0, 0.3705], ["Nb", "2h", "1/3", "2/3", 0.1814], ["In", "1a", 0, 0, 0], ["B", "2i", "2/3", "1/3", 0.2719], ["P", "1d", "1/3", "2/3", 0.5]], "relaxed_in": "r²SCAN", "before_relaxation": {"source": "a calculated one from the Open Quantum Materials Database", "space_group": "P-6m2", "cell": {"a": 3.307, "c": 13.098}, "sites": [["Nb", "2g", 0, 0, 0.3705], ["Nb", "2h", "1/3", "2/3", 0.1813], ["In", "1a", 0, 0, 0], ["B", "2i", "2/3", "1/3", 0.2719], ["P", "1d", "1/3", "2/3", 0.5]]}}, "values": {"formation_energy_eV_per_atom": -0.712, "energy_above_hull_meV_per_atom": 66, "cohesive_energy_eV_per_atom": 6.2, "band_gap_eV": 0.0, "states_at_fermi_level_per_eV_per_atom": 0.23, "unenhanced_sommerfeld_coefficient_mJ_per_K2_per_mol_of_atoms": 0.55, "density_g_per_cm3": 7.27, "volume_Å3_per_atom": 15.39, "magnetic_order": "none", "dimensions_of_bonding": 3, "is_polar": false, "nearest_neighbours_Å": {"Nb–B": 2.24, "Nb–P": 2.55, "Nb–In": 3.04}, "neighbours": {"Nb1": "3 B at 2.30 Å, 3 P at 2.55 Å and 10 Nb (3 at 3.12, 6 at 3.30 and 1 at 3.38 Å) [NbB₃P₃ octahedron, angles 81 to 93°]", "Nb2": "3 B at 2.24 Å, 3 In at 3.04 Å and 9 Nb (3 at 3.12 and 6 at 3.30 Å)", "In": "6 Nb at 3.04 Å and 6 In at 3.30 Å [anticuboctahedron]", "B": "6 Nb (3 at 2.24 and 3 at 2.30 Å)", "P": "6 Nb at 2.55 Å"}, "lowest_mixture_of_other_formulas": [{"formula": "NbB", "space_group": "Cmcm", "share_of_atoms": 0.375, "formation_energy_eV_per_atom": -0.851, "structure_is_from": "the Materials Project"}, {"formula": "Nb5P3", "space_group": "Pnma", "share_of_atoms": 0.25, "formation_energy_eV_per_atom": -0.985, "structure_is_from": "the Materials Project"}, {"formula": "Nb5B2P", "space_group": "I4/mcm", "share_of_atoms": 0.25, "formation_energy_eV_per_atom": -0.852, "structure_is_from": "OQMD"}, {"formula": "In", "share_of_atoms": 0.125}], "energy_above_that_mixture_meV_per_atom": 66}, "notes_on_the_results": {"notes": ["Through its 3 P, Nb1 shares a face with 1 Nb, and corners with 12 Nb (Nb–P–Nb 81 to 136°). That count leaves out In and B.", "The formation energy is relative to bcc Nb, tetragonal In, α-rhombohedral B and black P (measured enthalpies usually start from red P or else from white P, which lies higher).", "No lower state came from starting with parallel spins.", "It has no gap, as the valence and conduction bands overlap, by at least 0.53 eV."]}, "run_times": {"relaxation_and_ground_state": ["The learned potential PET-MAD, first guess at the structure, which DFT may not use (8 atoms): 11 s on 4 vCPUs (Intel Xeon).", "r²SCAN single point, 5 runs (8 atoms): from 6 s (363 k-points, spin-polarised, light settings) to 11 s (900 k-points) on 4 vCPUs (AMD EPYC), summing to 39 s.", "r²SCAN relaxation (8 atoms, 363 k-points, 5 steps): 11 s on 4 vCPUs (AMD EPYC).", "r²SCAN single point with band energies, 3 runs (8 atoms, 432 k-points): from 7 s (bands at 22 k-points) to 14 s (bands at 150 k-points) on 4 vCPUs (AMD EPYC), summing to 29 s.", "r²SCAN single point with band energies (8 atoms, 432 k-points, bands at 503 k-points): 13 s on 16 vCPUs (Intel Xeon).", "Together these used 9.5 vCPU-minutes."]}}